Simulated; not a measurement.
{"formula": "NaNbN2", "space_group": "R-3m", "property": "band gap under pressure", "method": {"name": "r²SCAN, from cells of slightly less and more volume with the shape and atoms relaxed, at 0 K", "program": "dft", "known_error": "In our tests of r²SCAN on nine mostly stiff crystals without moments, the gap's dE/d ln V was on average 1.0 eV from the measured one and its dE/dP 7 meV per GPa, though a soft crystal's error per GPa can be many times that."}, "notes": ["The remaining notes are on the crystal's structure and ground state.", "A real form can lie above another if it is made at high pressure or temperature. DFT can also misrank two forms, as r²SCAN puts rutile above anatase, and hcp Co above bcc.", "The gap in r²SCAN is typically 20 to 30% too narrow, by our tests."], "caution": "Some of these results are doubtful; see the notes after them.", "structure": {"cell": {"a": 3.126, "c": 16.883}, "sites": [["Na", "3a", 0, 0, 0], ["Nb", "3b", 0, 0, 0.5], ["N", "6c", 0, 0, 0.2312]], "relaxed_in": "r²SCAN", "starting_structure": "a calculated one from the Materials Project"}, "values": {"gap_slope_with_pressure_meV_per_GPa": -5.7, "gap_slope_with_log_volume_eV": 0.76, "least_direct_gap_slope_with_log_volume_eV": -1.11, "hydrostatic_bulk_modulus_GPa": 133}, "ground_state": {"method": "r²SCAN", "program": "dft", "energy_above_hull_meV_per_atom": 12, "band_gap_eV": 1.32, "magnetic_order": "none"}, "notes_on_the_results": {"notes": ["With 2% less and more volume (steps of 0.02 in ln V), and the shape and atoms relaxed, the pressure changes by +2.77 and −2.54 GPa, which is a bulk modulus of 133 GPa. Each 1% of volume changes a by 0.22% and c by 0.56%.", "The r²SCAN gap changes by −16 meV when squeezed and by +14 meV when stretched, so dE/d ln V is 0.76 eV and dE/dP is −5.7 meV per GPa.", "The least direct gap changes by +22 meV when squeezed and by −22 meV when stretched, so its dE/d ln V is −1.11 eV and its dE/dP is 8.4 meV per GPa.", "A slope of under 1 eV in the volume is within the method's error, so even its sign is unsure.", "The remaining notes are on the crystal's structure and ground state.", "The crystal lies 12 meV per atom above another structure of this formula, one from our own calculations in space group P2/c."]}, "run_times": {"this_property": ["r²SCAN relaxation in a fixed cell, 5 runs (4 atoms, 864 k-points): from 5 s (1 step) to 11 s (3 steps) on 4 vCPUs (AMD EPYC), summing to 39 s.", "r²SCAN single point with band energies, 3 runs (4 atoms, 256 k-points, bands at 50 k-points): 4 to 5 s each on 4 vCPUs (AMD EPYC), summing to 13 s.", "Together these used 3.5 vCPU-minutes."]}}